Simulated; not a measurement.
{"material": "amorphous Dy₂Si₂O₇ on SiGe₃", "family": "amorphous insulators on silicon, germanium and other cubic channels", "design": {"channel": "SiGe3", "host": "Dy", "guest": "Si", "share": 0.5, "nitrogen": 0}, "what": "one periodic stack of amorphous Dy₂Si₂O₇ and SiGe₃(001), with two interfaces", "formula": "Dy22Ge64O93Si46", "method": "A stack is periodic, with two abrupt interfaces on SiGe₃(001), and has no native oxide, interlayer, hydrogen or fixed charge. The insulator has just enough extra anions to take the electrons of the faces' cut bonds. The channel is an unstrained, ordered cell of eight atoms, and not a random alloy. The insulator was melted and quenched between the faces by the learned potential PET-MAD, with every mass set to 25 u, under restraints that keep the channel whole, its back bonds free of anions, the anions apart and the film unpolarised. Then r²SCAN relaxed it for up to about eight steps at one k-point, with the channel's inner planes held, and lined up the two sides by the potentials at their atoms. The insulator's edges are medians over 6 cells of the glass alone, which PET-MAD quenched and r²SCAN relaxed. They are from PBE0 with 1/ε∞ of exact exchange, in one snapshot of PET-MAD's zero-point and 300 K vibrations. The channel's edges are HSE06's at r²SCAN's lattice, with the valence edge raised as spin–orbit coupling raises r²SCAN's. The code is our DFT code, but for the channel's lattice and spin–orbit shift and the glass's ε∞, which are VASP's.", "check_against_measurements": {"summary": "This method failed its check, against internal photoemission from one group on 12 channels and photoemission from seven groups on silicon. Between channels, a change in the insulator's conduction edge over the channel's valence edge was 0.68 eV off (root mean square), where 0.5 was allowed and predicting no change gives 0.70. A change of insulator was 0.69 eV off for electrons, against 0.64, and 0.87 for holes, against 0.92. Without silica, both were about twice as far off as predicting no change. Against internal photoemission, the conduction edges of insulators other than silica lay 0.5 eV too low on silicon, on average, and 0.5 eV too high on germanium. Barriers for holes were 0.7 eV too high on average, and Al₂O₃'s and HfO₂'s on silicon 0.9 to 2.3 eV too high. Nine of the alloy channels weren't compared, SiGe among them. The channel's gap, which the barrier for electrons subtracts, is unchecked, as are the density, the permittivity and the bonds.", "properties": {}}, "known_limit": "Where our DFT code holds a lanthanide's 4f shell in the core, it uses pslibrary's PAW files with an added f projector. That projector was set by agreement with VASP, so a repeat in VASP isn't wholly independent.", "caveats": ["The potential feels no long-range field, and it sets where the ions near the interface end up, and so the interface's dipole. Melting eight pairs again in r²SCAN moved their mean barriers by up to 0.7 eV, and the standard errors leave that out.", "A stack has a gap if r²SCAN gives it over 0.3 eV at its one k-point. The others are averaged in, and the mean is unsound if they are the majority.", "The learned potential treated Dy as Y. DFT has Dy with its 4f shell in the core, so the edges leave out any 4f levels.", "By our own rule, a cell is partly crystallised if its cations' strongest Bragg peak is over half a perfect crystal's. Glassy ones have 0.15 to 0.4 of it, and some lie between.", "The hybrid's gaps of these glasses can miss those of real films by about 2 eV either way. Silica's is 9.9 eV against a measured 8.9 (Afanas'ev and Stesmans, 2000)."], "this_stack": {"electron_barrier_ev": 3.158, "hole_barrier_ev": 3.284, "r2scan_gap_at_one_k_point_ev": 1.073}, "mean_of_all_stacks": {"electron_barrier_ev": 3.109, "hole_barrier_ev": 3.332, "percent_with_a_gap": 90.0}, "partly_crystallised": false, "strongest_bragg_peak_of_the_cations": 0.191, "mean_atom_of_the_channel_faces": {"bonds_to_insulator_anions": 2.062, "bonds_to_insulator_cations": 0.062, "bonds_along_the_face": 0.0, "share_with_under_four_bonds": 0.0}, "largest_force_left_ev_angstrom": 0.217, "quench_ps": 13.8, "structure_from_learned_potential": {"lattice_angstrom": [[11.229, 0.0, 0.0], [0.0, 11.229, 0.0], [0.0, 0.0, 31.571]], "sites_fractional": [["Ge", 0.9816, 0.9772, 0.4435], ["Ge", 0.2649, 0.2681, 0.4352], ["Ge", 0.0137, 0.5214, 0.4421], ["Ge", 0.2283, 0.7306, 0.4507], ["Ge", 0.5288, 0.027, 0.4451], ["Ge", 0.7457, 0.2354, 0.4577], ["Ge", 0.496, 0.4857, 0.4449], ["Ge", 0.7549, 0.7831, 0.4364], ["Ge", 0.3815, 0.1207, 0.3982], ["Ge", 0.3719, 0.626, 0.4028], ["Ge", 0.8725, 0.1286, 0.4037], ["Ge", 0.8712, 0.6297, 0.3987], ["Si", 0.126, 0.3888, 0.3967], ["Si", 0.1297, 0.8714, 0.4019], ["Si", 0.6406, 0.3712, 0.4047], ["Si", 0.6264, 0.8976, 0.394], ["Si", 0.2488, 0.9973, 0.3573], ["Si", 0.2544, 0.5042, 0.3552], ["Si", 0.7567, 0.0096, 0.3541], ["Si", 0.7492, 0.4988, 0.3575], ["Ge", 0.0012, 0.2525, 0.3578], ["Ge", 0.0027, 0.7537, 0.356], ["Ge", 0.5082, 0.2552, 0.3573], ["Ge", 0.501, 0.7539, 0.3577], ["Ge", 0.1264, 0.1236, 0.3112], ["Ge", 0.3736, 0.3764, 0.3112], ["Ge", 0.1264, 0.6236, 0.3112], ["Ge", 0.3736, 0.8764, 0.3112], ["Ge", 0.6264, 0.1236, 0.3112], ["Ge", 0.8736, 0.3764, 0.3112], ["Ge", 0.6264, 0.6236, 0.3112], ["Ge", 0.8736, 0.8764, 0.3112], ["Ge", 0.0014, 0.9986, 0.2658], ["Ge", 0.2486, 0.2514, 0.2658], ["Ge", 0.0014, 0.4986, 0.2658], ["Ge", 0.2486, 0.7514, 0.2658], ["Ge", 0.5014, 0.9986, 0.2658], ["Ge", 0.7486, 0.2514, 0.2658], ["Ge", 0.5014, 0.4986, 0.2658], ["Ge", 0.7486, 0.7514, 0.2658], ["Ge", 0.3736, 0.1236, 0.2213], ["Ge", 0.3736, 0.6236, 0.2213], ["Ge", 0.8736, 0.1236, 0.2213], ["Ge", 0.8736, 0.6236, 0.2213], ["Si", 0.1264, 0.3764, 0.2213], ["Si", 0.1264, 0.8764, 0.2213], ["Si", 0.6264, 0.3764, 0.2213], ["Si", 0.6264, 0.8764, 0.2213], ["Si", 0.2486, 0.9986, 0.1778], ["Si", 0.2486, 0.4986, 0.1778], ["Si", 0.7486, 0.9986, 0.1778], ["Si", 0.7486, 0.4986, 0.1778], ["Ge", 0.0014, 0.2514, 0.1778], ["Ge", 0.0014, 0.7514, 0.1778], ["Ge", 0.5014, 0.2514, 0.1778], ["Ge", 0.5014, 0.7514, 0.1778], ["Ge", 0.1264, 0.1236, 0.1334], ["Ge", 0.3736, 0.3764, 0.1334], ["Ge", 0.1264, 0.6236, 0.1334], ["Ge", 0.3736, 0.8764, 0.1334], ["Ge", 0.6264, 0.1236, 0.1334], ["Ge", 0.8736, 0.3764, 0.1334], ["Ge", 0.6264, 0.6236, 0.1334], ["Ge", 0.8736, 0.8764, 0.1334], ["Ge", 0.0037, 0.9972, 0.0871], ["Ge", 0.2499, 0.2534, 0.0857], ["Ge", 0.004, 0.4979, 0.0901], ["Ge", 0.2521, 0.7405, 0.0843], ["Ge", 0.499, 0.0066, 0.0872], ["Ge", 0.7487, 0.2485, 0.0882], ["Ge", 0.4974, 0.5015, 0.0858], ["Ge", 0.7548, 0.7418, 0.0885], ["Ge", 0.3793, 0.1325, 0.0373], ["Ge", 0.3627, 0.5944, 0.0322], ["Ge", 0.8686, 0.1174, 0.0427], ["Ge", 0.8883, 0.621, 0.0426], ["Si", 0.1421, 0.4016, 0.0453], ["Si", 0.138, 0.8816, 0.0436], ["Si", 0.6341, 0.3831, 0.0458], ["Si", 0.6242, 0.8682, 0.0502], ["Si", 0.2694, 0.9848, 0.9974], ["Si", 0.3327, 0.4688, 0.9651], ["Si", 0.7704, 0.9492, 0.0065], ["Si", 0.7776, 0.4782, 0.0038], ["Ge", 0.9903, 0.28, 0.0122], ["Ge", 0.0057, 0.7674, 0.9989], ["Ge", 0.5257, 0.269, 0.9939], ["Ge", 0.4763, 0.7723, 0.0039], ["O", 0.3745, 0.3901, 0.8657], ["O", 0.3601, 0.2612, 0.6639], ["O", 0.0516, 0.4584, 0.6955], ["O", 0.4577, 0.0756, 0.705], ["Dy", 0.608, 0.8119, 0.7734], ["O", 0.4332, 0.2646, 0.5379], ["Si", 0.0031, 0.9705, 0.5376], ["O", 0.8594, 0.3622, 0.9886], ["O", 0.3592, 0.568, 0.6864], ["O", 0.3221, 0.5701, 0.9308], ["Dy", 0.9306, 0.8333, 0.7185], ["O", 0.528, 0.6173, 0.5669], ["O", 0.5267, 0.0514, 0.5872], ["O", 0.0981, 0.6974, 0.706], ["Dy", 0.7643, 0.5629, 0.6584], ["Si", 0.3294, 0.3217, 0.5123], ["Si", 0.206, 0.2443, 0.761], ["O", 0.5302, 0.8578, 0.6374], ["Si", 0.6469, 0.8547, 0.9317], ["O", 0.2324, 0.7564, 0.6358], ["O", 0.6992, 0.9648, 0.9611], ["O", 0.6259, 0.231, 0.9502], ["Dy", 0.8179, 0.784, 0.5345], ["O", 0.5723, 0.5653, 0.6601], ["O", 0.727, 0.8883, 0.7243], ["Dy", 0.6043, 0.2054, 0.5564], ["O", 0.6628, 0.8453, 0.5684], ["Dy", 0.2849, 0.6053, 0.8658], ["O", 0.0502, 0.7391, 0.9463], ["O", 0.7568, 0.5927, 0.5398], ["O", 0.5978, 0.4235, 0.8286], ["O", 0.6669, 0.2486, 0.6272], ["Dy", 0.9183, 0.681, 0.8274], ["O", 0.4021, 0.8394, 0.5727], ["O", 0.2396, 0.6423, 0.5627], ["O", 0.8192, 0.0513, 0.8884], ["O", 0.8257, 0.3319, 0.8925], ["O", 0.5034, 0.2196, 0.7681], ["O", 0.7243, 0.9601, 0.8199], ["O", 0.0845, 0.639, 0.8678], ["O", 0.0265, 0.0389, 0.4927], ["Dy", 0.8163, 0.1914, 0.9373], ["Si", 0.2937, 0.2691, 0.8617], ["O", 0.5328, 0.6782, 0.7346], ["O", 0.1184, 0.041, 0.8486], ["Si", 0.7298, 0.6109, 0.9165], ["O", 0.4819, 0.9476, 0.4874], ["O", 0.2364, 0.2292, 0.4885], ["O", 0.5481, 0.5548, 0.4919], ["O", 0.0224, 0.5597, 0.7708], ["Dy", 0.8706, 0.4256, 0.5428], ["O", 0.7465, 0.7543, 0.9188], ["Dy", 0.9489, 0.9953, 0.8286], ["O", 0.9671, 0.449, 0.8354], ["O", 0.6036, 0.9288, 0.8903], ["O", 0.1704, 0.9166, 0.7001], ["O", 0.3723, 0.886, 0.989], ["Si", 0.1873, 0.5081, 0.5678], ["Si", 0.1151, 0.3264, 0.9311], ["O", 0.8707, 0.8719, 0.4626], ["O", 0.6905, 0.1248, 0.7122], ["O", 0.2562, 0.4757, 0.6125], ["O", 0.8949, 0.023, 0.697], ["Si", 0.7484, 0.0049, 0.6941], ["Si", 0.0164, 0.5792, 0.718], ["Dy", 0.3863, 0.6355, 0.6174], ["Dy", 0.5475, 0.3061, 0.8874], ["Dy", 0.498, 0.7793, 0.5175], ["O", 0.8733, 0.1431, 0.7804], ["O", 0.0234, 0.8264, 0.5328], ["O", 0.2562, 0.4294, 0.5313], ["Dy", 0.2058, 0.8291, 0.567], ["O", 0.68, 0.762, 0.4845], ["O", 0.5067, 0.9872, 0.7801], ["O", 0.0908, 0.0104, 0.576], ["O", 0.9381, 0.8301, 0.7859], ["O", 0.0275, 0.2325, 0.9566], ["Dy", 0.2538, 0.0041, 0.8888], ["O", 0.9715, 0.8303, 0.8721], ["O", 0.3201, 0.9886, 0.6246], ["O", 0.8854, 0.8726, 0.9936], ["O", 0.3817, 0.3738, 0.4626], ["O", 0.1304, 0.2017, 0.7157], ["O", 0.4579, 0.6086, 0.8264], ["Dy", 0.9359, 0.228, 0.7212], ["Dy", 0.5404, 0.258, 0.6863], ["Dy", 0.2743, 0.0824, 0.6811], ["O", 0.7547, 0.7414, 0.634], ["O", 0.9049, 0.2069, 0.6437], ["O", 0.2205, 0.3742, 0.9616], ["Si", 0.4965, 0.5665, 0.7044], ["O", 0.613, 0.569, 0.8904], ["Si", 0.6193, 0.5363, 0.5396], ["O", 0.1176, 0.6232, 0.4654], ["O", 0.8696, 0.9797, 0.5582], ["O", 0.93, 0.4434, 0.4778], ["O", 0.848, 0.5671, 0.8897], ["Si", 0.0789, 0.4491, 0.8005], ["O", 0.0121, 0.8426, 0.6488], ["O", 0.694, 0.6595, 0.8171], ["O", 0.518, 0.4383, 0.728], ["O", 0.382, 0.1678, 0.8805], ["O", 0.1704, 0.2666, 0.8892], ["O", 0.8268, 0.4217, 0.6141], ["O", 0.2968, 0.7839, 0.4958], ["Si", 0.5947, 0.5678, 0.8376], ["O", 0.0293, 0.4343, 0.9165], ["Si", 0.7955, 0.3037, 0.6423], ["O", 0.7864, 0.2534, 0.5107], ["Si", 0.4454, 0.9474, 0.6055], ["O", 0.047, 0.4862, 0.565], ["Dy", 0.2408, 0.4079, 0.6763], ["O", 0.2903, 0.1117, 0.7573], ["O", 0.7346, 0.9699, 0.6431], ["O", 0.4515, 0.3827, 0.9597], ["Si", 0.9179, 0.438, 0.8838], ["Si", 0.0803, 0.7616, 0.8961], ["O", 0.2084, 0.4909, 0.8156], ["O", 0.7831, 0.3557, 0.6911], ["O", 0.0749, 0.3185, 0.7778], ["O", 0.6442, 0.4008, 0.5505], ["Dy", 0.683, 0.1316, 0.7843], ["Dy", 0.4162, 0.4089, 0.7886], ["O", 0.2675, 0.2565, 0.812], ["Si", 0.1413, 0.8045, 0.6705], ["O", 0.2181, 0.8078, 0.8894], ["Dy", 0.9381, 0.017, 0.6239], ["O", 0.7245, 0.5438, 0.9616], ["O", 0.2128, 0.033, 0.9547], ["O", 0.5453, 0.7738, 0.9525], ["O", 0.6185, 0.1405, 0.47], ["O", 0.8827, 0.633, 0.7102], ["Si", 0.6923, 0.0214, 0.8654], ["O", 0.6319, 0.1506, 0.8554], ["Si", 0.4357, 0.0927, 0.7554], ["Si", 0.6675, 0.8476, 0.6198], ["O", 0.2835, 0.3564, 0.7428]]}, "structure_after_r2scan": {"lattice_angstrom": [[11.229, 0.0, 0.0], [0.0, 11.229, 0.0], [0.0, 0.0, 31.571]], "sites_fractional": [["Ge", 0.9772, 0.975, 0.4435], ["Ge", 0.2606, 0.2677, 0.435], ["Ge", 0.0092, 0.5185, 0.4406], ["Ge", 0.2153, 0.73, 0.4478], ["Ge", 0.522, 0.0237, 0.4448], ["Ge", 0.7379, 0.2303, 0.4566], ["Ge", 0.4903, 0.4823, 0.4425], ["Ge", 0.7466, 0.7842, 0.4387], ["Ge", 0.3761, 0.1201, 0.3987], ["Ge", 0.3678, 0.6257, 0.4026], ["Ge", 0.8693, 0.1262, 0.404], ["Ge", 0.8632, 0.6293, 0.4004], ["Si", 0.124, 0.3882, 0.3964], ["Si", 0.1228, 0.8721, 0.4007], ["Si", 0.6368, 0.3694, 0.4045], ["Si", 0.624, 0.8972, 0.3944], ["Si", 0.2469, 0.9961, 0.3565], ["Si", 0.2527, 0.5024, 0.3545], ["Si", 0.7551, 0.0074, 0.3538], ["Si", 0.7472, 0.4975, 0.3571], ["Ge", 0.9997, 0.2507, 0.3573], ["Ge", 0.997, 0.7508, 0.3559], ["Ge", 0.5054, 0.2527, 0.357], ["Ge", 0.5, 0.7532, 0.3572], ["Ge", 0.1264, 0.1236, 0.3112], ["Ge", 0.3736, 0.3764, 0.3112], ["Ge", 0.1264, 0.6236, 0.3112], ["Ge", 0.3736, 0.8764, 0.3112], ["Ge", 0.6264, 0.1236, 0.3112], ["Ge", 0.8736, 0.3764, 0.3112], ["Ge", 0.6264, 0.6236, 0.3112], ["Ge", 0.8736, 0.8764, 0.3112], ["Ge", 0.0014, 0.9986, 0.2658], ["Ge", 0.2486, 0.2514, 0.2658], ["Ge", 0.0014, 0.4986, 0.2658], ["Ge", 0.2486, 0.7514, 0.2658], ["Ge", 0.5014, 0.9986, 0.2658], ["Ge", 0.7486, 0.2514, 0.2658], ["Ge", 0.5014, 0.4986, 0.2658], ["Ge", 0.7486, 0.7514, 0.2658], ["Ge", 0.3736, 0.1236, 0.2213], ["Ge", 0.3736, 0.6236, 0.2213], ["Ge", 0.8736, 0.1236, 0.2213], ["Ge", 0.8736, 0.6236, 0.2213], ["Si", 0.1264, 0.3764, 0.2213], ["Si", 0.1264, 0.8764, 0.2213], ["Si", 0.6264, 0.3764, 0.2213], ["Si", 0.6264, 0.8764, 0.2213], ["Si", 0.2486, 0.9986, 0.1778], ["Si", 0.2486, 0.4986, 0.1778], ["Si", 0.7486, 0.9986, 0.1778], ["Si", 0.7486, 0.4986, 0.1778], ["Ge", 0.0014, 0.2514, 0.1778], ["Ge", 0.0014, 0.7514, 0.1778], ["Ge", 0.5014, 0.2514, 0.1778], ["Ge", 0.5014, 0.7514, 0.1778], ["Ge", 0.1264, 0.1236, 0.1334], ["Ge", 0.3736, 0.3764, 0.1334], ["Ge", 0.1264, 0.6236, 0.1334], ["Ge", 0.3736, 0.8764, 0.1334], ["Ge", 0.6264, 0.1236, 0.1334], ["Ge", 0.8736, 0.3764, 0.1334], ["Ge", 0.6264, 0.6236, 0.1334], ["Ge", 0.8736, 0.8764, 0.1334], ["Ge", 0.0026, 0.997, 0.0873], ["Ge", 0.2488, 0.2537, 0.0858], ["Ge", 0.0038, 0.4965, 0.09], ["Ge", 0.2509, 0.7399, 0.0842], ["Ge", 0.4977, 0.008, 0.0874], ["Ge", 0.7496, 0.2481, 0.0882], ["Ge", 0.4963, 0.5018, 0.086], ["Ge", 0.755, 0.7421, 0.0889], ["Ge", 0.3788, 0.1336, 0.0363], ["Ge", 0.3621, 0.5954, 0.0318], ["Ge", 0.8682, 0.117, 0.0417], ["Ge", 0.8878, 0.6211, 0.0421], ["Si", 0.1417, 0.4007, 0.0444], ["Si", 0.1356, 0.8801, 0.0433], ["Si", 0.634, 0.3837, 0.0461], ["Si", 0.6236, 0.8693, 0.0511], ["Si", 0.2684, 0.9833, 0.9979], ["Si", 0.3299, 0.4691, 0.9643], ["Si", 0.7684, 0.9493, 0.0073], ["Si", 0.7763, 0.4784, 0.0035], ["Ge", 0.9891, 0.2808, 0.012], ["Ge", 0.0029, 0.7675, 0.998], ["Ge", 0.5262, 0.2723, 0.9936], ["Ge", 0.4769, 0.7731, 0.0055], ["O", 0.3684, 0.3827, 0.8643], ["O", 0.3607, 0.2673, 0.6616], ["O", 0.0596, 0.4631, 0.6946], ["O", 0.462, 0.0825, 0.7037], ["Dy", 0.5967, 0.8141, 0.775], ["O", 0.4277, 0.2572, 0.5386], ["Si", 0.9954, 0.9738, 0.5381], ["O", 0.8581, 0.3633, 0.9887], ["O", 0.3555, 0.5789, 0.6836], ["O", 0.3194, 0.5683, 0.9292], ["Dy", 0.8928, 0.8189, 0.7139], ["O", 0.53, 0.6213, 0.5636], ["O", 0.5481, 0.0293, 0.5788], ["O", 0.0884, 0.7062, 0.7059], ["Dy", 0.7607, 0.5593, 0.6598], ["Si", 0.3275, 0.3182, 0.5121], ["Si", 0.1997, 0.2426, 0.7578], ["O", 0.5281, 0.8506, 0.6359], ["Si", 0.6444, 0.853, 0.9328], ["O", 0.2127, 0.758, 0.6315], ["O", 0.6966, 0.9637, 0.962], ["O", 0.6236, 0.2315, 0.9497], ["Dy", 0.8165, 0.7834, 0.5351], ["O", 0.5691, 0.5649, 0.659], ["O", 0.7093, 0.9297, 0.7343], ["Dy", 0.604, 0.2043, 0.5539], ["O", 0.7311, 0.7973, 0.5937], ["Dy", 0.2787, 0.606, 0.8648], ["O", 0.0408, 0.739, 0.9445], ["O", 0.7573, 0.5891, 0.5342], ["O", 0.5905, 0.4219, 0.8289], ["O", 0.6583, 0.2527, 0.6254], ["Dy", 0.9082, 0.6756, 0.8243], ["O", 0.4049, 0.83, 0.5698], ["O", 0.2453, 0.6461, 0.5585], ["O", 0.8137, 0.0494, 0.8884], ["O", 0.8254, 0.3306, 0.8919], ["O", 0.4986, 0.2203, 0.7685], ["O", 0.7152, 0.9541, 0.8218], ["O", 0.0781, 0.6349, 0.8661], ["O", 0.0248, 0.0361, 0.4926], ["Dy", 0.8155, 0.1914, 0.9364], ["Si", 0.2854, 0.2633, 0.8596], ["O", 0.5262, 0.6837, 0.7335], ["O", 0.1037, 0.0374, 0.85], ["Si", 0.7263, 0.6097, 0.9159], ["O", 0.4707, 0.9374, 0.4849], ["O", 0.2327, 0.2277, 0.4883], ["O", 0.5425, 0.5577, 0.4887], ["O", 0.0259, 0.5613, 0.7708], ["Dy", 0.8697, 0.4241, 0.5404], ["O", 0.7435, 0.753, 0.9192], ["Dy", 0.9375, 0.9879, 0.826], ["O", 0.9639, 0.4471, 0.8342], ["O", 0.5974, 0.9282, 0.8923], ["O", 0.1777, 0.9242, 0.6925], ["O", 0.3695, 0.8825, 0.9898], ["Si", 0.1881, 0.5134, 0.565], ["Si", 0.1118, 0.3264, 0.9301], ["O", 0.8685, 0.8682, 0.4627], ["O", 0.6988, 0.1546, 0.7124], ["O", 0.2556, 0.4839, 0.6102], ["O", 0.8921, 0.0267, 0.6986], ["Si", 0.7456, 0.0262, 0.6983], ["Si", 0.0194, 0.5804, 0.7181], ["Dy", 0.3839, 0.6433, 0.6146], ["Dy", 0.5395, 0.301, 0.8861], ["Dy", 0.4697, 0.7611, 0.5097], ["O", 0.8665, 0.1389, 0.7809], ["O", 0.016, 0.8288, 0.5346], ["O", 0.2575, 0.4297, 0.53], ["Dy", 0.2031, 0.8353, 0.5652], ["O", 0.6693, 0.7726, 0.4874], ["O", 0.4929, 0.987, 0.78], ["O", 0.0814, 0.0119, 0.5775], ["O", 0.9173, 0.823, 0.7821], ["O", 0.0244, 0.2335, 0.956], ["Dy", 0.2433, 0.0004, 0.8883], ["O", 0.962, 0.8231, 0.8689], ["O", 0.3349, 0.9936, 0.6187], ["O", 0.8816, 0.8711, 0.9937], ["O", 0.3816, 0.3683, 0.4624], ["O", 0.1227, 0.1983, 0.7139], ["O", 0.452, 0.6075, 0.8261], ["Dy", 0.929, 0.2253, 0.722], ["Dy", 0.5382, 0.2704, 0.6867], ["Dy", 0.2799, 0.0855, 0.6762], ["O", 0.7327, 0.7584, 0.6736], ["O", 0.8925, 0.2079, 0.6433], ["O", 0.2198, 0.3727, 0.9596], ["Si", 0.4913, 0.5733, 0.703], ["O", 0.6085, 0.5702, 0.8901], ["Si", 0.6181, 0.5377, 0.536], ["O", 0.1081, 0.6234, 0.4649], ["O", 0.8608, 0.9879, 0.5566], ["O", 0.9306, 0.4346, 0.4761], ["O", 0.8432, 0.5654, 0.8885], ["Si", 0.0766, 0.4476, 0.7997], ["O", 0.9942, 0.8448, 0.6507], ["O", 0.6873, 0.6569, 0.8165], ["O", 0.507, 0.4447, 0.7272], ["O", 0.3719, 0.1607, 0.8788], ["O", 0.1632, 0.2659, 0.8877], ["O", 0.8217, 0.4238, 0.6112], ["O", 0.2771, 0.7909, 0.4933], ["Si", 0.5884, 0.566, 0.8376], ["O", 0.0272, 0.4359, 0.9157], ["Si", 0.787, 0.3079, 0.6401], ["O", 0.7819, 0.2505, 0.5092], ["Si", 0.4566, 0.9401, 0.6003], ["O", 0.0473, 0.4929, 0.5621], ["Dy", 0.2441, 0.4162, 0.6745], ["O", 0.2861, 0.1124, 0.7531], ["O", 0.7226, 0.9788, 0.6495], ["O", 0.4491, 0.3828, 0.9597], ["Si", 0.9158, 0.4379, 0.8829], ["Si", 0.0709, 0.7574, 0.8939], ["O", 0.2072, 0.4855, 0.815], ["O", 0.7729, 0.3696, 0.6874], ["O", 0.0692, 0.3191, 0.7755], ["O", 0.6376, 0.4012, 0.5462], ["Dy", 0.6755, 0.1196, 0.7836], ["Dy", 0.4086, 0.4064, 0.7884], ["O", 0.2589, 0.251, 0.8099], ["Si", 0.1292, 0.8095, 0.6688], ["O", 0.209, 0.8046, 0.8876], ["Dy", 0.9259, 0.0181, 0.624], ["O", 0.7226, 0.5416, 0.961], ["O", 0.2088, 0.0273, 0.9549], ["O", 0.5438, 0.7718, 0.954], ["O", 0.6106, 0.1373, 0.4707], ["O", 0.8809, 0.6169, 0.7115], ["Si", 0.6858, 0.0191, 0.8666], ["O", 0.6257, 0.1474, 0.8552], ["Si", 0.4304, 0.0952, 0.754], ["Si", 0.6733, 0.8403, 0.6372], ["O", 0.2795, 0.3544, 0.7408]]}, "definitions": "The barrier for holes is the channel's valence edge less the insulator's, and that for electrons is the insulator's conduction edge less the channel's. By our own rule, the glass's valence edge passes over one filled level for every 20 anions, which in oxides usually puts it 0.2 to 0.7 eV under the highest, and with nitrogen can put it further. Its conduction edge passes over up to as many empty levels that are spread over fewer than ten atoms.", "run_times": ["r²SCAN and HSE06 on the channel's crystal in our DFT code (8 atoms): 227 s on 16 vCPUs (AMD EPYC).", "melt, quench and vibrations of the glass with PET-MAD, 6 runs (110 atoms): 1,764 to 3,794 s each on 4 vCPUs (AMD EPYC).", "r²SCAN relaxation of the glass in our DFT code, 6 runs (110 atoms): 126 to 556 s each on 16 vCPUs (AMD EPYC, Intel Xeon).", "levels of the glass in our DFT code, once with HSE06 and twice with dielectric-dependent PBE0, 6 runs (110 atoms): 210 to 660 s each on 16 vCPUs (AMD EPYC, Intel Xeon).", "melt and quench of the insulator on the channel with PET-MAD, 10 runs (225 atoms): 1,137 to 1,587 s each on 16 vCPUs (AMD EPYC).", "r²SCAN relaxation of the stack in our DFT code, 10 runs (225 atoms): 158 to 414 s each on 16 vCPUs (AMD EPYC, Intel Xeon)."]}